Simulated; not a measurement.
{"formula": "CsSb4O6Br", "space_group": "P6/mmm", "property": "Bader charges", "method": {"name": "r²SCAN+rVV10, with Bader's analysis of the density", "program": "our DFT code", "known_error": "In our tests on over 100 crystals, our DFT code's and VASP's mean charges of an element differed by 0.01 e in the median, and by about 0.3 e at most, in perchlorates, where our DFT code's match a calculation with all the electrons."}, "notes": ["A Bader charge is not an oxidation state: in a salt it's usually smaller, and in an alloy it also counts how the atoms share the space.", "Our own script averages the atoms' charges, and gives any maximum of the density on a bond between two like atoms of a non-metal or metalloid to those atoms.", "The values leave out spin–orbit coupling.", "The remaining notes are on the crystal's structure and ground state.", "The gap in r²SCAN+rVV10 is typically 20 to 30% too narrow, by our tests."], "structure": {"cell": {"a": 5.746, "c": 9.559}, "sites": [["Cs", "1a", 0, 0, 0], ["Sb", "4h", "1/3", "2/3", 0.2943], ["O", "6i", 0.5, 0, 0.1832], ["Br", "1b", 0, 0, 0.5]], "relaxed_in": "r²SCAN+rVV10", "starting_structure": "a calculated one, made by putting other elements into a structure from the Materials Project or the Crystallography Open Database and relaxing it with the learned potential PET-OMat"}, "values": {"mean_charges_e": {"Cs": 0.91, "Sb": 1.85, "O": -1.26, "Br": -0.76}, "mean_basin_volumes_Å3": {"Cs": 36.7, "Sb": 22.2, "O": 17.5, "Br": 41.7}}, "ground_state": {"method": "r²SCAN+rVV10", "program": "our DFT code", "energy_above_hull_meV_per_atom": 55, "magnetic_order": "none"}, "run_times": {"this_property": ["Our DFT code, r²SCAN+rVV10 single point with Bader charges (12 atoms, 196 k-points): 28 s on 4 vCPUs (Intel Xeon)."]}}